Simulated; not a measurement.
{"formula": "Hf3CPN", "space_group": "P-3m1", "property": "Bader charges", "method": {"name": "r²SCAN, with Bader's analysis of the density", "program": "our DFT code", "known_error": "In our tests on over 100 crystals, our DFT code's and VASP's mean charges of an element differed by 0.01 e in the median, and by about 0.3 e at most, in perchlorates, where our DFT code's match a calculation with all the electrons."}, "notes": ["Sites are numbered by element in the order of the structure's list, and are given only where an element's atoms differ by 0.05 e or more.", "A Bader charge is not an oxidation state: in a salt it's usually smaller, and in an alloy it also counts how the atoms share the space.", "Our own script averages the atoms' charges, and gives any maximum of the density on a bond between two like atoms of a non-metal or metalloid to those atoms.", "Electrons between the atoms, as in an electride, count as an atom's unless the density has a maximum there.", "The values leave out spin–orbit coupling."], "values": {"mean_charges_e": {"Hf": 1.92, "C": -2.16, "P": -1.61, "N": -2.0}, "charges_of_unlike_sites_e": {"Hf1": 2.0, "Hf2": 1.99, "Hf3": 1.87, "Hf4": 1.91}, "mean_basin_volumes_Å3": {"Hf": 11.9, "C": 14.2, "P": 20.7, "N": 12.8}}, "structure": {"cell": {"a": 3.349, "c": 17.15}, "sites": [["Hf", "1a", 0, 0, 0], ["Hf", "1b", 0, 0, 0.5], ["Hf", "2d", "1/3", "2/3", 0.1459], ["Hf", "2d", "1/3", "2/3", 0.3516], ["C", "2d", "1/3", "2/3", 0.5796], ["P", "2c", 0, 0, 0.2457], ["N", "2d", "1/3", "2/3", 0.9265]], "relaxed_in": "r²SCAN", "starting_structure": "a calculated one from the Open Quantum Materials Database"}, "ground_state": {"method": "r²SCAN", "program": "our DFT code", "energy_above_hull_meV_per_atom": 112, "magnetic_order": "none"}, "run_times": {"this_property": ["Our DFT code, r²SCAN single point with Bader charges (12 atoms, 576 k-points): 33 s on 4 vCPUs (AMD EPYC)."]}}